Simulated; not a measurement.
{"formula": "PdSiF6", "space_group": "R-3", "property": "lattice thermal conductivity", "of": {"temperature_K": 300}, "method": {"name": "the phonons' Boltzmann equation with three-phonon, four-phonon and isotope scattering but none by spins, and wave-like tunnelling between branches, on forces from r²SCAN", "program": "The DFT code, phono3py 4.13 and FourPhonon 1.3, with our own scripts for the force constants", "known_error": "In our test of r²SCAN near 300 K on 44 crystals that are bonded in three dimensions, it lay typically 13% above single crystals' measured values and 50% above polycrystals', and one in ten was off by a factor of 2. None of those was a metal or a magnet, or held hydrogen."}, "notes": ["The crystal is taken as perfectly ordered, and any mixing of its elements on one kind of site, as in a solid solution, would usually lower the conductivity, and greatly if their masses differ widely.", "The conductivity is a mean over directions, for the perfect lattice as it is at 0 K, whether or not that survives to this temperature.", "The force constants were fitted to the forces in 170 randomly displaced supercells, with Born charges found by perturbation theory with PBEsol+U, on the crystal as relaxed in that, with a U of 3.5 eV on Pd.", "The forces are those of the ferromagnetic state that was calculated, at 0 K. Heat that the spins carry is left out, and so is their scattering of phonons. That scattering would lower the lattice's part, above all where the spins are disordered. In our test at 300 K, MnF₂, MnO and MnTe, and NiO and Fe₂O₃ with a U, came out at 0.7 to 1.4 times their measured conductivities, but Cr₂O₃ at 3.4 times.", "The strongest bonds set the cubic forces' share, which says little of a loosely held atom.", "The carriers' medians are weighted by the heat that each mode carries, and that of the free path needn't be the product of the other two. These medians follow whichever modes still carry the heat, so more scattering can raise them.", "Branches are counted from the lowest at each wavevector.", "The phonons' mesh has 1,089 wavevectors, and a listed mode's share of the heat is that of all its equivalent wavevectors together. The modes nearest Γ also stand for the longer waves that the mesh misses, so their shares, and those of the lowest frequencies, depend on the mesh. The four-phonon rates are sampled at random, so the lifetime and share of a mode that is scattered mostly that way can be far off.", "Tunnelling between branches is in the conductivity, and is left out of the shares of the heat and of the medians.", "The heat capacity and the diffusivity too are the vibrations' alone.", "Wavevectors q are in the reciprocal axes of the conventional cell.", "The remaining notes are on the crystal's structure and ground state.", "r²SCAN can choose the wrong magnetic order, or give one to a crystal that really has none."], "caution": "The crystal's structure or ground state is in some doubt; see the notes after the results.", "values": {"conductivity_W_per_m_K": 8.2, "conductivity_by_axis_W_per_m_K": {"a": 7.5, "b": 7.5, "c": 9.5}, "isotopically_pure_conductivity_W_per_m_K": 8.2, "conductivity_in_100_nm_grains_W_per_m_K": 4.8, "conductivity_by_axis_within_one_100_nm_grain_W_per_m_K": {"a": 4.5, "b": 4.5, "c": 5.5}, "frequency_below_which_heat_is_carried_in_100_nm_grains_cm-1": {"50%": 62, "90%": 155}, "percent_of_heat_by_the_lowest_three_branches_in_100_nm_grains": 85, "lattice_thermal_diffusivity_mm2_per_s": 3.0, "isochoric_heat_capacity_MJ_per_m3_K": 2.7, "heat_carriers": {"median_free_path_nm": 49, "median_speed_km_per_s": 3.5, "median_lifetime_ps": 14, "percent_of_heat_capacity_that_carries_half_the_heat": 0.75}, "frequency_below_which_heat_is_carried_cm-1": {"50%": 44, "90%": 96}, "percent_of_heat_by_frequency_cm-1": {"0 to 20": 11, "20 to 40": 32, "40 to 60": 23, "60 to 80": 20, "80 to 100": 5, "100 to 120": 1, "120 to 140": 1, "140 to 160": 2, "160 to 180": 1, "over 180": 4}, "percent_of_heat_by_branch": {"1": 47, "2": 31, "3": 13, "4": 2, "5": 1, "6": 1, "7 to 24": 4}, "modes_that_carry_the_most_heat": [{"branch": 1, "at": "q = (1/11, 0, 0)", "equivalent_wavevectors": 6, "frequency_cm-1": 16, "speed_km_per_s": 3.7, "lifetime_ps": 160, "percent_of_heat": 11.1}, {"branch": 2, "at": "q = (1/11, 0, 0)", "equivalent_wavevectors": 6, "frequency_cm-1": 24, "speed_km_per_s": 5.1, "lifetime_ps": 48, "percent_of_heat": 6.1}, {"branch": 3, "at": "q = (1/11, 0, 0)", "equivalent_wavevectors": 6, "frequency_cm-1": 33, "speed_km_per_s": 5.4, "lifetime_ps": 26, "percent_of_heat": 3.8}, {"branch": 2, "at": "q = (0, 1/11, 1/3)", "equivalent_wavevectors": 6, "frequency_cm-1": 29, "speed_km_per_s": 4.0, "lifetime_ps": 42, "percent_of_heat": 3.4}, {"branch": 1, "at": "q = (1/11, 1/11, 0)", "equivalent_wavevectors": 6, "frequency_cm-1": 25, "speed_km_per_s": 3.2, "lifetime_ps": 62, "percent_of_heat": 2.6}, {"branch": 1, "at": "q = (2/11, 0, 0)", "equivalent_wavevectors": 6, "frequency_cm-1": 30, "speed_km_per_s": 3.5, "lifetime_ps": 47, "percent_of_heat": 2.1}, {"branch": 3, "at": "q = (0, 0, 1/3)", "equivalent_wavevectors": 2, "frequency_cm-1": 38, "speed_km_per_s": 4.4, "lifetime_ps": 44, "percent_of_heat": 1.9}, {"branch": 1, "at": "q = (0, 1/11, 1/3)", "equivalent_wavevectors": 6, "frequency_cm-1": 20, "speed_km_per_s": 2.3, "lifetime_ps": 73, "percent_of_heat": 1.9}], "heat_capacity_weighted_anharmonic_linewidth_percent_of_frequency": 2.2, "cubic_forces_at_classical_thermal_displacements_percent_of_harmonic": 15, "four_phonon_percent_of_heat_carrying_phonons_scattering": 15, "tunnelling_percent_of_conductivity": 3}, "structure": {"cell": {"a": 4.914, "c": 13.374}, "sites": [["Pd", "3a", 0, 0, 0], ["Si", "3b", 0, 0, 0.5], ["F", "18f", -0.0028, 0.2804, 0.5729]], "relaxed_in": "r²SCAN", "starting_structure": "a calculated one from the Alexandria database"}, "ground_state": {"method": "r²SCAN", "program": "dft", "energy_above_hull_meV_per_atom": 0, "magnetic_order": "ferromagnetic", "kind_of_order_is_decided_in_this_method": false}, "notes_on_the_results": {"notes": ["The conductivity would be 19% higher without four-phonon scattering, and 1% higher in the relaxation-time approximation.", "Our own correction for the longest sound waves, which phono3py's mesh samples poorly, gives 14% of the conductivity.", "The grains' walls are taken to scatter every phonon. The conductivity in grains includes 0.21 W/(m K) of tunnelling, which was calculated again with the walls' scattering added to the modes' widths. The values by axis within one grain include tunnelling.", "By the fitted force constants, the lowest optical mode at Γ is 142 cm⁻¹, with 100% of its kinetic energy on F; and the lowest mode of the waves that double the cell, at q = (0, 1/2, 1), is 77 cm⁻¹, moving the atoms mostly perpendicular to c, with 48% of its kinetic energy on Pd, 41% on F and 11% on Si. A mode can be low because its atoms are heavy, so these shares needn't show which atom is held most loosely.", "A separate calculation of its harmonic spectrum, by frozen waves, found no imaginary mode at its own wavevectors.", "The remaining notes are on the crystal's structure and ground state.", "The magnetic order is undecided, since the lowest states are too close to rank with confidence.", "The gap depends on the order: in r²SCAN and on the same k-points, another state, with opposed spins and no net moment, has a gap that is 0.05 eV wider.", "Without a U, the gap in r²SCAN of a compound with moments on an open d shell can be several times too narrow."]}, "run_times": {"this_property": ["Drawing of randomly displaced supercells: 1 s on 4 vCPUs (Intel Xeon).", "r²SCAN single point, 120 runs (spin-polarised): from 5 s (32 atoms, 12 k-points) to 18 s (40 atoms, 9 k-points) on 16 vCPUs, summing to 18 min.", "r²SCAN single point, 54 runs (spin-polarised): from 12 s (24 atoms, 12 k-points) to 28 s (40 atoms, 6 k-points) on 4 vCPUs, summing to 15 min.", "PBEsol+U single point, 2 runs (8 atoms, spin-polarised): 7 s (100 k-points) and 9 s (432 k-points) on 4 vCPUs (Intel Xeon).", "PBEsol+U relaxation (8 atoms, 100 k-points, spin-polarised, 7 steps): 9 s on 4 vCPUs (Intel Xeon).", "PBEsol+U single point with band energies, 3 runs (8 atoms, 432 k-points, spin-polarised): from 12 s (bands at 19 k-points) to 17 s (bands at 138 k-points) on 4 vCPUs (Intel Xeon), summing to 42 s.", "PBEsol+U DFPT permittivity and Born charges with their ground state (8 atoms, 100 k-points, further k-points of its own for the field's response, spin-polarised): 9 s on 16 vCPUs (AMD EPYC).", "phono3py and FourPhonon, phonon Boltzmann transport with three-phonon scattering and randomly sampled four-phonon processes, after a fit of force constants to given forces (8 atoms, 1,089 three-phonon q-points): 3.1 min on 16 vCPUs (Intel Xeon).", "Together these used 6.9 vCPU-hours."]}}